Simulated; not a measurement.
{"formula": "Hf2ON2", "space_group": "P2_1/c", "property": "effective masses", "method": {"name": "r²SCAN without spin–orbit coupling or phonons, as the bare bands' conductivity masses, averaged over each edge's carriers at 300 K", "program": "The DFT code and BoltzTraP2 26.3.1", "known_error": "In our tests against HSE06 with spin–orbit coupling, r²SCAN's mean masses were 8% off for the electrons of 12 semiconductors and 13% off for the holes of nine, which were mostly too light."}, "notes": ["A carrier's mass is the harmonic mean over directions.", "The distance to the next band is the least at one k-point, among the states within 0.1 eV of the edge.", "The remaining notes are on the crystal's structure and ground state.", "The gap in r²SCAN is typically 20 to 30% too narrow, by our tests."], "values": {"electron_mass_mₑ": 0.67, "electron_masses_by_direction_mₑ": {"at 20° from [101]": 0.46, "along b": 0.55, "at 18° from [10−1]": 2.1}, "electron_density_of_states_mass_mₑ": 0.76, "effective_density_of_conduction_states_at_300_K_per_cm3": 1.7e+19, "conduction_bottom_at": "Γ", "distance_to_the_next_conduction_band_eV": 0.2, "hole_mass_mₑ": 0.82, "hole_masses_by_direction_mₑ": {"at 19° from [10−1]": 0.55, "along b": 0.89, "at 17° from [101]": 1.4}, "hole_density_of_states_mass_mₑ": 0.82, "effective_density_of_valence_states_at_300_K_per_cm3": 1.9e+19, "valence_top_at": "Γ", "distance_to_the_next_valence_band_eV": 0.28}, "structure": {"cell": {"a": 5.815, "b": 6.657, "c": 6.022, "beta": 91.88}, "sites": [["Hf", "4e", 0.2313, 0.1304, 0.3913], ["Hf", "4e", 0.2553, 0.6217, 0.4178], ["O", "4e", 0.3451, 0.6134, 0.0838], ["N", "4e", 0.0101, 0.6271, 0.7372], ["N", "4e", 0.3688, 0.1355, 0.0847]], "relaxed_in": "r²SCAN", "starting_structure": "a calculated one from the Materials Project"}, "ground_state": {"method": "r²SCAN", "program": "dft", "energy_above_hull_meV_per_atom": 94, "magnetic_order": "none"}, "notes_on_the_results": {"notes": ["The remaining notes are on the crystal's structure and ground state.", "The crystal lies 94 meV per atom above another structure of this formula, one from the Materials Project in space group P1."]}, "run_times": {"this_property": ["r²SCAN single point with band energies, 5 runs (20 atoms, 48 k-points): from 17 s (bands at 73 k-points) to 52 s (bands at 258 k-points) on 16 vCPUs, summing to 3.0 min.", "r²SCAN single point with band energies (20 atoms, 48 k-points, bands at 5 k-points): 18 s on 4 vCPUs (Intel Xeon).", "BoltzTraP2, band interpolation and Boltzmann transport (20 atoms, 6 bands, 595 irreducible k-points): 32 s on 4 vCPUs (AMD EPYC).", "Together these used 51 vCPU-minutes."]}}